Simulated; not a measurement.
{"subject": "A step of wet etching: the Si–O bond of Si(OH)₂F–OSiH₃, attacked in water by water, helped by NH₃, with 3 further water molecules", "context": "The cluster is a free molecule that stands for one site of SiO₂, with no lattice to hold it. The etchant is met in ammonia and the SC-1 clean. Clusters and etchants are crossed systematically, so this needn't be a workable etch, and one step's rate isn't a film's etch rate.", "cluster_smiles": "O[Si:1](O)(F)[O:2][SiH3]", "etchant_smiles": "[OH2:3].N", "numbered_atoms": "1 is the centre, 2 leaves it, and 3 or an atom like it attacks. Protons on N, O, S and halogens are free to move, so the names are of the starting forms.", "total_charge": 0, "method": {"search": "A learned potential (OrbMol-v2), with a correction for the solvent that we fitted to DFT, searched at random for the complexes, intermediates and saddles, with protons passing directly or by way of the other molecules. It kept only paths on which the named etchant breaks the named bond, though a water may bind the centre too, and which leave the cluster's other bonds whole. So an attack by another of the molecules, on another bond or on a capping group may be faster. Most of that search ran on a quicker network that we taught to copy the potential, which then refined the lowest. All structures are closed shells, so no path by way of radicals, or of the solid's own electrons and holes, was searched.", "structures_and_vibrations": "B3LYP-D4 in PySCF, in a C-PCM continuum of water with SMD's radii (but at least 2 Å for metals), then converged the lowest candidates, followed each saddle downhill to both its ends by relaxations in short steps, and gave the vibrations, by differences of its forces. Its basis is def2-SVP on H to F, and def2-TZVP on heavier atoms without the main groups' f functions, with diffuse functions on N, chalcogens and halogens. Every structure, vibration and energy here is from DFT or beyond. ", "energies": "Final energies are single points by PySCF, in the def2-TZVPD basis with density fitting, in SMD's continuum of water at 25 °C, with SMD18's radii for Br and I and at least 2 Å for each metal. Elements past Kr have def2's scalar-relativistic core potentials, and there is no other relativity, no spin–orbit coupling and no counterpoise correction. The second continuum is C-PCM, with 1.2 times the van der Waals radii (1.32 Å for H, and at least 2.4 Å for metals) and no surface tensions. The values in a vacuum are on the same structures. There most ions with two or more negative charges don't bind their last electrons, which only the basis holds in. CCSD(T) is a composite estimate of its basis limit in a vacuum, with ωB97M-V's solvation energy added: Hartree–Fock in quadruple zeta, MP2's correlation extrapolated from triple and quadruple zeta (both by PySCF), and Psi4's DLPNO-CCSD(T) less its local MP2 in triple zeta, with its normal cut-offs, but for a tight one on pairs and looser ones on triples. The bases are jun-cc-pV(n+d)Z for H, B to F and Al to Cl, cc-pwCVnZ for the d block, and aug-cc-pwCVnZ less its highest diffuse shell for the heavier p block, with core potentials from Cu on. The d block's outer cores and the heavier p block's d shells are correlated, and other cores are frozen. On 14 small reactions of ours, the local approximation was 0.014 eV (0.6% of their mean size) from canonical CCSD(T) on average, and at most 0.04 eV (3%), and bound every complex a little too weakly.", "charges_and_bond_orders": "Charges, Wiberg's bond orders (both in intrinsic atomic orbitals) and frontier levels are ωB97M-V's in SMD. Atoms are numbered by their lines in that point's own structure, and angles are in degrees.", "free_energies": "A free energy adds to each method's energy the zero-point and thermal terms of a rigid rotor and harmonic oscillator, with Grimme's free-rotor entropy for soft modes, at 1 mol/L. Each state is the lowest arrangement that was found for it, with no symmetry number or entropy of conformers, so values are for one bond. Changes of conformer and of hydrogen bonds, the moves of protons away from an intermediate's centre or within the reactants' and products' complexes, and a metal's uptake of water are all taken to be fast.", "barriers_and_rates": "The barrier is the largest rise in free energy along the path, from the separate reactants, their complex, or any intermediate that is reached before that rise's top. B3LYP-D4, with estimated thermal terms, judges which minima off the path are so reached. But where such a minimum seemed deep enough to raise the barrier, and its way in lay within about 30 kJ/mol of that top, ωB97M-V at 25 °C settles it for all methods. Every method's barrier is along the path that is lowest by ωB97M-V, which needn't be its own lowest. Rates are Eyring's, with no tunnelling or recrossing. The continuum is that of pure water at 25 °C at every temperature, which is a rough stand-in for a hot or concentrated bath, and its own entropy is counted in the energy. Bringing molecules together costs a gas's entropy here, so a barrier from the separate reactants probably grows too fast with temperature, by roughly 15 kJ/mol in 100 K, and these rates give no reliable activation energy."}, "known_errors": "These calculations missed their check against measurements, in every method. On 31 measured rates of molecules in water, ωB97M-V's barriers are 13 kJ/mol (17%) off on average, which is over a hundredfold in rate. It orders 49 of 53 clearly different pairs of molecules' rates rightly, but its differences are about as far off as the measured ones are large. Against 19 etch rates of Si, Ge and their compounds, each taken as one site's barrier, it's 27 kJ/mol (30%) off, and orders only 16 of 21 clear pairs rightly, so it doesn't predict selectivities. Its 22 activation energies are 30 kJ/mol (51%) too low on average. No molecule tested an oxidation, fluoride's attack on Si, or any bond of Si or Ge but Si–O, and nothing tested HfO₂, ZrO₂, a low-k film or any III–V compound but AlN. For Si–O bonds, ωB97M-V's barriers are 13 kJ/mol (19%) too high on average for four methylsiloxanes with H₃O⁺ and OH⁻, but 30 (30%) too low against six etch rates of silica. Water's own path also runs in such a bath, so a barrier above water's doesn't mean that this etchant slows the step. In our own tests, three new searches in place of the one, with an earlier and less thorough way of following them up, moved 102 barriers by 4 kJ/mol (6%) on average, 13 of them by over 10, and by at most 26. Converging and vibrating the structures again in a triple-zeta basis on every atom moved 21 smaller cases' barriers by 1.2 kJ/mol (1.4%) on average, and by at most 4. The forces leave out the grid's response. Adding it, on a finer grid, moved 34 structures' free energies by 0.3 kJ/mol on average (0.4% of a typical barrier), and by at most 3.", "separate_reactants": {"about": "The zero of every level is the cluster alone at 1 mol/L, and the etchant together with its waters at 1 mol/L, each in the continuum.", "cluster": {"centre": "Si2", "centre's_charge": 2.03, "centre's_neighbours": [{"atoms": "Si2–O5", "group": "O(Si), which leaves", "length_ang": 1.601, "bond_order": 0.75, "charge": -1.02, "hydrogen_bonds_accepted": 0}, {"atoms": "Si2–O1", "group": "OH", "length_ang": 1.622, "bond_order": 0.77, "charge": -0.91, "hydrogen_bonds_accepted": 0, "angle_from_the_leaving_atom": 113}, {"atoms": "Si2–O3", "group": "OH", "length_ang": 1.62, "bond_order": 0.77, "charge": -0.91, "hydrogen_bonds_accepted": 0, "angle_from_the_leaving_atom": 109}, {"atoms": "Si2–F4", "group": "F", "length_ang": 1.611, "bond_order": 0.62, "charge": -0.59, "hydrogen_bonds_accepted": 0, "angle_from_the_leaving_atom": 107}], "highest_filled_eV": -11.373, "lowest_empty_eV": 0.613, "imaginary_modes_counted_as_real_per_cm": ["38i"]}, "etchant_with_its_waters": {"molecules": "NH₃ + 4 H₂O", "highest_filled_eV": -10.638, "imaginary_modes_counted_as_real_per_cm": ["34i"]}}, "mechanism": "associative: the centre takes a new group, and the bond breaks afterwards", "lowest_path_found": [{"point": "the reactants' complex", "molecules": "Si₂H₄O₃F⁻ + NH₄⁺ + 4 H₂O", "free_energy_at_25_C_kJ_per_mol": {"ωB97M-V": 11.0, "PBE0-D3(BJ)": 2.3, "r²SCAN-D4": -0.2, "LC-ωPBE-D3(BJ)": 9.5, "ωB97M-V in C-PCM": 15.0}, "energy_without_thermal_terms_by_ωB97M-V_kJ_per_mol": -63.8, "centre": "Si2", "centre's_charge": 1.93, "centre's_neighbours": [{"atoms": "Si2–O5", "group": "O(Si), which leaves", "length_ang": 1.641, "bond_order": 0.68, "charge": -1.03, "hydrogen_bonds_accepted": 0}, {"atoms": "Si2–O1", "group": "O", "length_ang": 1.579, "bond_order": 0.98, "charge": -1.1, "hydrogen_bonds_accepted": 2, "angle_from_the_leaving_atom": 114}, {"atoms": "Si2–O3", "group": "OH", "length_ang": 1.639, "bond_order": 0.74, "charge": -0.95, "hydrogen_bonds_accepted": 0, "angle_from_the_leaving_atom": 108}, {"atoms": "Si2–F4", "group": "F", "length_ang": 1.629, "bond_order": 0.59, "charge": -0.6, "hydrogen_bonds_accepted": 0, "angle_from_the_leaving_atom": 104}]}, {"point": "saddle 1", "what": "Between the two ends of its descents, Si2–O11 forms and H27 moves from O11 to N8.", "unstable_mode_per_cm": "139i", "that_mode_mostly_changes": ["Si2–O11"], "free_energy_at_25_C_kJ_per_mol": {"ωB97M-V": 38.9, "PBE0-D3(BJ)": 41.1, "r²SCAN-D4": 34.3, "LC-ωPBE-D3(BJ)": 42.1, "ωB97M-V in C-PCM": 42.3}, "energy_without_thermal_terms_by_ωB97M-V_kJ_per_mol": -28.8, "centre": "Si2", "centre's_charge": 1.94, "centre's_neighbours": [{"atoms": "Si2–O5", "group": "O(Si), which leaves", "length_ang": 1.635, "bond_order": 0.69, "charge": -1.02, "hydrogen_bonds_accepted": 0}, {"atoms": "Si2–O1", "group": "OH", "length_ang": 1.65, "bond_order": 0.74, "charge": -0.91, "hydrogen_bonds_accepted": 0, "angle_from_the_leaving_atom": 118}, {"atoms": "Si2–O3", "group": "OH", "length_ang": 1.629, "bond_order": 0.78, "charge": -0.92, "hydrogen_bonds_accepted": 0, "angle_from_the_leaving_atom": 118}, {"atoms": "Si2–F4", "group": "F", "length_ang": 1.656, "bond_order": 0.55, "charge": -0.63, "hydrogen_bonds_accepted": 0, "angle_from_the_leaving_atom": 99}, {"atoms": "Si2–O11", "group": "OH₂", "length_ang": 2.233, "bond_order": 0.23, "charge": -0.73, "hydrogen_bonds_accepted": 1, "angle_from_the_leaving_atom": 81}], "other_changing_bonds": [{"atoms": "O11–H27", "length_ang": 1.025, "bond_order": 0.67}]}, {"point": "intermediate 1", "what": "an adduct", "molecules": "Si₂H₆O₄F⁻ + NH₄⁺ + 3 H₂O", "free_energy_at_25_C_kJ_per_mol": {"ωB97M-V": 6.4, "PBE0-D3(BJ)": 8.9, "r²SCAN-D4": 2.1, "LC-ωPBE-D3(BJ)": 5.1, "ωB97M-V in C-PCM": 9.0}, "energy_without_thermal_terms_by_ωB97M-V_kJ_per_mol": -74.7, "centre": "Si2", "centre's_charge": 1.9, "centre's_neighbours": [{"atoms": "Si2–O5", "group": "O(Si), which leaves", "length_ang": 1.714, "bond_order": 0.56, "charge": -1.05, "hydrogen_bonds_accepted": 0}, {"atoms": "Si2–O1", "group": "OH", "length_ang": 1.68, "bond_order": 0.7, "charge": -0.92, "hydrogen_bonds_accepted": 0, "angle_from_the_leaving_atom": 93}, {"atoms": "Si2–O3", "group": "OH", "length_ang": 1.693, "bond_order": 0.66, "charge": -0.88, "hydrogen_bonds_accepted": 1, "angle_from_the_leaving_atom": 91}, {"atoms": "Si2–F4", "group": "F", "length_ang": 1.758, "bond_order": 0.47, "charge": -0.67, "hydrogen_bonds_accepted": 0, "angle_from_the_leaving_atom": 177}, {"atoms": "Si2–O11", "group": "OH", "length_ang": 1.703, "bond_order": 0.63, "charge": -0.86, "hydrogen_bonds_accepted": 2, "angle_from_the_leaving_atom": 89}]}, {"point": "saddle 2", "what": "Between the two ends of its descents, Si2–O5 breaks.", "unstable_mode_per_cm": "113i", "that_mode_mostly_changes": ["Si2–O5"], "free_energy_at_25_C_kJ_per_mol": {"ωB97M-V": 45.1, "PBE0-D3(BJ)": 42.7, "r²SCAN-D4": 33.7, "LC-ωPBE-D3(BJ)": 45.6, "ωB97M-V in C-PCM": 51.6}, "energy_without_thermal_terms_by_ωB97M-V_kJ_per_mol": -31.8, "centre": "Si2", "centre's_charge": 1.94, "centre's_neighbours": [{"atoms": "Si2–O5", "group": "O(Si), which leaves", "length_ang": 2.36, "bond_order": 0.21, "charge": -1.04, "hydrogen_bonds_accepted": 2}, {"atoms": "Si2–O1", "group": "OH", "length_ang": 1.64, "bond_order": 0.73, "charge": -0.9, "hydrogen_bonds_accepted": 1, "angle_from_the_leaving_atom": 85}, {"atoms": "Si2–O3", "group": "OH", "length_ang": 1.643, "bond_order": 0.75, "charge": -0.9, "hydrogen_bonds_accepted": 0, "angle_from_the_leaving_atom": 85}, {"atoms": "Si2–F4", "group": "F", "length_ang": 1.641, "bond_order": 0.56, "charge": -0.62, "hydrogen_bonds_accepted": 0, "angle_from_the_leaving_atom": 177}, {"atoms": "Si2–O10", "group": "OH", "length_ang": 1.647, "bond_order": 0.74, "charge": -0.9, "hydrogen_bonds_accepted": 0, "angle_from_the_leaving_atom": 81}]}, {"point": "the products' complex", "molecules": "SiH₃O₃F + SiH₃O⁻ + NH₄⁺ + 3 H₂O", "free_energy_at_25_C_kJ_per_mol": {"ωB97M-V": 18.8, "PBE0-D3(BJ)": 3.9, "r²SCAN-D4": -2.7, "LC-ωPBE-D3(BJ)": 14.9, "ωB97M-V in C-PCM": 20.5}, "energy_without_thermal_terms_by_ωB97M-V_kJ_per_mol": -55.9, "centre": "Si2", "centre's_charge": 1.98, "centre's_neighbours": [{"atoms": "Si2–O5", "group": "O(Si), which leaves", "length_ang": 3.592, "bond_order": 0, "charge": -1.02, "hydrogen_bonds_accepted": 3}, {"atoms": "Si2–O1", "group": "OH", "length_ang": 1.633, "bond_order": 0.75, "charge": -0.93, "hydrogen_bonds_accepted": 1}, {"atoms": "Si2–O3", "group": "OH", "length_ang": 1.612, "bond_order": 0.82, "charge": -0.96, "hydrogen_bonds_accepted": 0}, {"atoms": "Si2–F4", "group": "F", "length_ang": 1.615, "bond_order": 0.61, "charge": -0.6, "hydrogen_bonds_accepted": 0}, {"atoms": "Si2–O10", "group": "OH", "length_ang": 1.622, "bond_order": 0.78, "charge": -0.95, "hydrogen_bonds_accepted": 0}]}], "barrier": {"at_25_C_kJ_per_mol": {"ωB97M-V": 45.1, "LC-ωPBE-D3(BJ)": 45.6, "ωB97M-V in C-PCM": 51.6}, "range_over_the_methods_kJ_per_mol": 17.1, "that_range_as_percent_of_ωB97M-V's_barrier": 38, "by_ωB97M-V_it_runs": "from the separate reactants to saddle 2", "its_parts_by_ωB97M-V_kJ_per_mol": {"energy_in_a_vacuum": -20.4, "the_continuum": -11.5, "zero_point_energy": 16.9, "thermal_enthalpy": -4.8, "minus_T_times_entropy": 64.8}, "the_same_rise_by_the_structures'_B3LYP-D4_kJ_per_mol": 46.8}, "rates": [{"celsius": 25, "barrier_by_ωB97M-V_kJ_per_mol": 45.1, "log10_of_the_rate_per_second_with_1_mol_per_L_of_etchant": {"ωB97M-V": 4.9, "PBE0-D3(BJ)": 5.3, "r²SCAN-D4": 6.8, "LC-ωPBE-D3(BJ)": 4.8, "ωB97M-V in C-PCM": 3.7}, "log10_of_the_dilute_rate_constant_from_the_separate_reactants_by_ωB97M-V_L_per_mol_s": 4.9}, {"celsius": 80, "barrier_by_ωB97M-V_kJ_per_mol": 57.0, "log10_of_the_rate_per_second_with_1_mol_per_L_of_etchant": {"ωB97M-V": 4.4, "PBE0-D3(BJ)": 4.8, "r²SCAN-D4": 6.1, "LC-ωPBE-D3(BJ)": 4.4, "ωB97M-V in C-PCM": 3.5}}], "net_reaction": {"about": "That bond's reaction with the neutral reagent, between separate molecules in the continuum with no explicit water, each at 1 mol/L but for water, which is pure. Against eight measured equilibria, ωB97M-V's net reactions are 28 kJ/mol (109%) too favourable for the four in which HF replaces a borate's OH, and 6 (47%) off on average for the rest.", "smiles": "O + O[Si](O)(F)O[SiH3] >> O[SiH3] + O[Si](O)(O)F", "free_energy_at_25_C_kJ_per_mol": {"ωB97M-V": 3.5, "PBE0-D3(BJ)": 3.8, "r²SCAN-D4": 2.5, "LC-ωPBE-D3(BJ)": 5.3, "CCSD(T)": 6.0, "ωB97M-V in C-PCM": 4.3}, "energy_without_thermal_terms_by_ωB97M-V_kJ_per_mol": 18.3}, "other_saddles_or_held_points": {"about": "These are the structures' own B3LYP-D4 energies, with no thermal terms, above the reactants' complex. None is on the paths above.", "list": [{"between": ["the reactants' complex", "an adduct"], "is_a_saddle": true, "energy_kJ_per_mol": 50.6, "changing_bonds_ang": ["Si–O 2.26"]}, {"between": ["intermediate 1", "an adduct"], "is_a_saddle": true, "energy_kJ_per_mol": 69.0, "changing_bonds_ang": ["O–H 1.15", "O–H 1.04", "O–H 1.27", "N–H 1.59"]}, {"between": ["the products' complex", "an adduct"], "is_a_saddle": true, "energy_kJ_per_mol": 70.6, "changing_bonds_ang": ["Si–O 2.28", "N–H 1.58", "O–H 1.04"]}]}, "starts_in_the_search": 10477, "series": ["Si–OSiH₃, with OH or F on the centre, in which what changes is the number of F groups on the centre", "Si(OH)₂F–OSiH₃ with each etchant"], "structures_ang": {"the separate cluster": ["O -0.941 -0.602 2.108", "Si -0.196 0.343 1.020", "O 1.367 0.497 1.417", "F -0.907 1.789 1.046", "O -0.298 -0.211 -0.478", "Si 0.208 -0.415 -2.037", "H -1.900 -0.738 2.070", "H 1.624 0.772 2.311", "H -0.472 0.583 -2.893", "H -0.159 -1.785 -2.459", "H 1.676 -0.231 -2.105"], "the reactants' complex": ["O 1.380 -0.963 0.146", "Si 1.402 -0.558 1.671", "O 0.101 -1.023 2.552", "F 2.624 -1.283 2.469", "O 1.659 1.042 1.927", "Si 2.173 2.465 1.289", "O 0.497 0.754 -1.602", "N -0.812 -2.313 -0.678", "O -2.235 -0.633 1.208", "O -1.599 1.651 -0.099", "O -1.043 -0.871 -3.175", "H -0.433 -0.226 -2.740", "H -0.787 -0.888 2.135", "H 1.010 3.348 1.037", "H 2.902 2.238 0.017", "H 3.080 3.119 2.263", "H 0.925 0.118 -0.940", "H 0.109 -1.888 -0.350", "H -0.993 -1.987 -1.648", "H -1.554 -1.954 -0.055", "H -0.783 -3.336 -0.645", "H -2.095 0.232 0.738", "H -3.064 -0.543 1.700", "H -2.281 1.984 -0.700", "H -0.838 1.402 -0.682", "H -0.540 -1.230 -3.921", "H 1.197 1.345 -1.915"], "saddle 1": ["O -0.618 -1.187 -2.195", "Si -1.189 -1.228 -0.647", "O -2.374 -0.221 -0.161", "F -2.176 -2.530 -0.914", "O -0.227 -1.884 0.501", "Si 0.821 -3.100 0.838", "O -0.733 2.834 -1.445", "N 2.722 -0.248 -0.743", "O 0.007 1.414 2.262", "O -2.153 2.343 0.859", "O 0.187 0.499 -0.320", "H 0.021 -0.491 -2.399", "H -2.211 0.693 0.165", "H 0.082 -4.300 1.300", "H 1.612 -3.448 -0.368", "H 1.732 -2.641 1.912", "H -1.314 2.876 -0.652", "H -0.154 3.608 -1.377", "H 3.289 0.487 -1.173", "H 2.777 -1.060 -1.363", "H 3.194 -0.510 0.126", "H -0.201 0.680 2.860", "H 0.158 0.991 1.380", "H -2.930 2.702 1.312", "H -1.480 2.149 1.555", "H -0.005 1.331 -0.818", "H 1.164 0.243 -0.495"], "intermediate 1": ["O 0.534 -2.986 -0.060", "Si -0.404 -1.730 0.544", "O -0.323 -1.318 2.184", "F -1.680 -2.879 0.924", "O 0.779 -0.554 0.149", "Si 2.389 -0.379 0.186", "O -0.010 1.326 2.770", "N -1.071 1.869 0.177", "O 0.712 2.258 -2.021", "O -0.411 -0.104 -2.862", "O -1.509 -0.900 -0.452", "H 0.112 -3.853 0.023", "H -0.950 -1.804 2.740", "H 3.016 -0.792 -1.100", "H 3.019 -1.179 1.273", "H 2.725 1.050 0.417", "H 0.936 1.507 2.882", "H -0.070 0.350 2.616", "H -1.858 2.523 0.201", "H -0.379 2.170 -0.542", "H -0.625 1.811 1.119", "H 0.334 1.441 -2.433", "H 0.501 2.974 -2.638", "H -1.127 -0.017 -3.509", "H -0.849 -0.406 -2.031", "H -2.392 -1.296 -0.478", "H -1.398 0.918 -0.081"], "saddle 2": ["O -0.946 -0.352 -1.343", "Si 0.663 -0.647 -1.456", "O 1.134 -2.205 -1.673", "F 0.855 -0.164 -3.012", "O 0.486 -1.248 0.820", "Si 1.466 -2.151 1.745", "O -0.316 1.064 1.957", "N 0.069 2.932 -0.082", "O -2.125 -1.558 0.797", "O 1.714 0.448 -0.815", "O -1.909 2.146 -1.952", "H -1.469 -0.750 -0.605", "H 1.083 -2.791 -0.904", "H 1.846 -3.419 1.045", "H 2.740 -1.450 2.082", "H 0.818 -2.537 3.032", "H -0.038 0.194 1.554", "H -1.250 0.946 2.188", "H -1.732 2.347 -2.884", "H -0.109 2.282 0.726", "H -0.668 2.781 -0.809", "H -1.140 -1.595 0.961", "H -1.631 1.207 -1.833", "H -2.385 -2.464 0.572", "H 1.795 0.378 0.148", "H 0.982 2.699 -0.488", "H 0.065 3.907 0.231"], "the products' complex": ["O -1.505 0.402 -1.583", "Si -0.317 -0.457 -2.304", "O 0.202 -1.679 -1.391", "F -0.921 -1.097 -3.659", "O -0.064 -1.471 1.133", "Si 0.299 -2.673 2.155", "O -2.498 -0.629 0.620", "N -0.606 2.617 -0.058", "O 1.100 0.857 1.257", "O 0.844 0.541 -2.840", "O 2.600 1.298 -0.979", "H -1.983 -0.017 -0.802", "H 0.113 -1.626 -0.366", "H -0.920 -3.258 2.792", "H 1.009 -3.798 1.474", "H 1.186 -2.213 3.266", "H -1.612 -1.008 0.910", "H -3.083 -1.393 0.508", "H 2.793 2.248 -1.000", "H -1.336 3.070 0.502", "H -0.074 3.334 -0.562", "H 1.468 0.989 2.143", "H -1.037 1.953 -0.735", "H 0.665 -0.059 1.258", "H 1.515 0.864 -2.174", "H 2.130 1.148 -0.120", "H 0.035 2.059 0.557"]}, "run_times": ["search by a learned potential (OrbMol-v2) plus a model of solvation (27 atoms): 640 s on 32 vCPUs (AMD EPYC).", "convergence of saddles, with the descents to their ends, by B3LYP-D4 in C-PCM water, in PySCF, 8 runs (27 atoms): 104 to 3,553 s each on 8 vCPUs (AMD EPYC, Intel Xeon).", "relaxation of the lowest candidates by B3LYP-D4 in C-PCM water, in PySCF, 3 runs (27 atoms): 341 to 496 s each on 8 vCPUs (AMD EPYC).", "vibrations by B3LYP-D4 in C-PCM water, in PySCF, 5 runs (27 atoms): 671 to 1,248 s each on 16 vCPUs (AMD EPYC, Intel Xeon).", "def2-TZVPD single points in PySCF, in four functionals in SMD water, and in ωB97M-V also in C-PCM and a vacuum, 12 runs (3 to 27 atoms): 18 to 1,065 s each on 4 vCPUs (AMD EPYC).", "search by a learned potential (OrbMol-v2) plus a model of solvation, 2 runs (11 to 16 atoms): 97 to 433 s each on 16 vCPUs (AMD EPYC).", "relaxation of the lowest candidates by B3LYP-D4 in C-PCM water, in PySCF, 5 runs (3 to 16 atoms): 17 to 236 s each on 4 vCPUs (AMD EPYC).", "vibrations by B3LYP-D4 in C-PCM water, in PySCF, 5 runs (3 to 16 atoms): 7 to 267 s each on 4 vCPUs (AMD EPYC).", "search by a learned potential (OrbMol-v2) plus a model of solvation, 3 runs (3 to 8 atoms): 10 to 142 s each on 4 vCPUs (AMD EPYC)."]}